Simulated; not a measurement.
{"conductor": "Ru (hcp)", "grain_boundary": "asymmetric 86° boundary (8 -9 1 5)/(4 -3 -1 -15)", "guest": "C", "series": ["One C atom in each repeat of the asymmetric 86° boundary (8 -9 1 5)/(4 -3 -1 -15) of Ru (hcp)"], "method_of_the_energies": "Plane-wave PAW DFT in our DFT code, at 0 K, without vibrations or spin–orbit coupling. The periodic cell has 234 atoms, and two boundaries about 16 Å apart, which an inversion makes alike. r²SCAN relaxed its atoms (to 0.015 eV/Å, on a coarser mesh, and without the program's test for saddles) and its third vector. The energies are single points on a mesh of 20 k-points in the whole zone, in a single layer along the normal, with a Gaussian smearing of 0.15 eV extrapolated to none, and with the search for lower electronic states on. Those in PBEsol and RPBE are on r²SCAN's structures, scaled evenly to each method's own bulk volume. The plane waves fade out smoothly around 540 eV in r²SCAN, 510 eV in PBEsol and 510 eV in RPBE. The segregation energy is the cost of moving the guest to the boundary from the perfect crystal, so a negative one favours the boundary. In the perfect crystal the guest has the lowest of 3 forms that r²SCAN relaxed, in holes that a learned potential proposed or in an atom's place. That cell is fixed, and has 144 sites and 66 k-points. Any of the host's atoms that are gained or lost count at the bulk's energy. The clean boundary has the same cutoffs and k-points.", "method_of_the_resistance": "Landauer transmission at zero bias between two semi-infinite perfect crystals, from plane-wave PAW DFT in our DFT code, in r²SCAN, PBEsol and LAK (the meta-GGA of Lebeda, Aschebrock and Kümmel), all on one structure. The junction's potential comes from a slab of 350 atoms, with about 15 Å or more of each crystal, k-points that span 38 Å or more, a Gaussian smearing of 0.1 eV and no search for lower electronic states. Each crystal's potential comes from a bulk run of its own. The plane waves fade out smoothly around 540 eV in r²SCAN, 510 eV in PBEsol and 570 eV in LAK. The conductance per area, G, is averaged over the electrons' energies at 300 K, with the atoms at rest, and is summed over 52 inequivalent k-points in r²SCAN, on a fixed mesh of 10×10. With G₁ and G₂ the perfect crystals' ballistic conductances, the specific resistance is 1/G − (1/G₁ + 1/G₂)/2, a formula that takes the arriving electrons' directions to be randomised. 1 fΩ m² is 10⁻¹⁵ Ω m². The junction is one boundary of the periodic cell, cut midway to the next on each side, and not relaxed again. The program's second, refined self-consistent run was left out.", "structure_found_by": "The clean boundary is the lowest that r²SCAN relaxed after a search on learned potentials. The learned potential PET-MAD relaxed one C atom in each of 161 of the boundary's holes, which gave 84 unlike sites that lie within 4 Å of its plane and beside a disturbed atom. This series takes that potential's three lowest, and others spread evenly over its ranks. This one was number 44 from the lowest, and r²SCAN relaxed it, with no annealing. The guests repeat with the cell.", "tests": "For three lone O and C atoms at such boundaries in Ru and Cu, finer meshes at the boundary changed the segregation energy by at most 0.025 eV (2.5%). A finer sum over k-points, with 15 Å of each crystal in place of 11, changed the added resistance by at most 3% of itself. Thicker grains weren't tested with a guest. Without one, grains about 1.7 times as thick changed the resistance by 7% in MoSi2, by 4% in Cu and by under 2% in seven other conductors. On 15 ordered grain boundaries in 11 conductors, 25 Å of each crystal in the slab changed the resistance by at most 0.5%. As a second code, SIESTA with TBtrans repeated 21 of our smaller general boundaries and faults in PBEsol, on the same structures and by the same formula. Of those, 9 had guests, and all were drawn at random. Our DFT code's whole resistance differed from SIESTA's by a median 0.9%, and by at most 19%.", "lab_check": "We found no usable measurement of what a known amount of an impurity adds to a boundary's resistance. On elemental metals' clean boundaries this method missed its lab check, as in earlier studies, since real polycrystals resisted up to several times as much. These energies haven't been compared with measurements.", "geometry": {"chosen": "At random, from the boundaries with unlike planes on the two sides that fit a small periodic cell, are turned by over 15° and lie over 10° from a symmetric one. It stands for a general boundary, but isn't a draw from a real film's.", "lower grain": {"plane": "(8 -9 1 5)", "along_x": "[0 -1 1 -2]"}, "upper grain": {"plane": "(4 -3 -1 -15)", "along_x": "[-2 -5 7 0]"}, "disorientation_deg": 86, "that_smallest_equivalent_rotation's_axis_from_the_boundary's_normal_deg": 52, "largest_strain_of_either_grain_in_the_plane_percent": 0.14, "r²SCAN_lattice_constants_A": [2.704, 2.704, 4.262]}, "guests_per_nm2": 0.97, "segregation_energy_eV": {"r²SCAN": -0.68, "PBEsol": -0.6, "RPBE": -0.58}, "resistance": {"r²SCAN": {"specific_resistance_fOhm_m2": 0.841, "conductance_per_fOhm_m2": 0.6893, "perfect_crystal's_ballistic_conductance_per_fOhm_m2": {"lower grain": 1.53, "upper grain": 1.76}, "percent_of_channels_reflected": {"lower grain": 55.1, "upper grain": 60.9}, "percent_that_must_reflect_for_want_of_a_channel_at_the_same_wavevector_of_this_cell": {"lower grain": 0.0, "upper grain": 13.0}, "change_in_the_resistance_on_every_other_k_point_percent": 0.3}, "PBEsol": {"specific_resistance_fOhm_m2": 0.842, "conductance_per_fOhm_m2": 0.6872, "perfect_crystal's_ballistic_conductance_per_fOhm_m2": {"lower grain": 1.53, "upper grain": 1.75}, "percent_of_channels_reflected": {"lower grain": 55.0, "upper grain": 60.8}, "percent_that_must_reflect_for_want_of_a_channel_at_the_same_wavevector_of_this_cell": {"lower grain": 0.0, "upper grain": 13.0}, "change_in_the_resistance_on_every_other_k_point_percent": 0.3}, "LAK": {"specific_resistance_fOhm_m2": 0.85, "conductance_per_fOhm_m2": 0.6858, "perfect_crystal's_ballistic_conductance_per_fOhm_m2": {"lower grain": 1.54, "upper grain": 1.77}, "percent_of_channels_reflected": {"lower grain": 55.4, "upper grain": 61.2}, "percent_that_must_reflect_for_want_of_a_channel_at_the_same_wavevector_of_this_cell": {"lower grain": 0.0, "upper grain": 13.0}, "change_in_the_resistance_on_every_other_k_point_percent": 0.4}}, "its_range_across_methods_as_percent_of_their_mean": 1.0, "resistivity_that_one_such_boundary_across_a_line_every_10_nm_would_add_uOhm_cm": {"r²SCAN": 8.41, "PBEsol": 8.42, "LAK": 8.5}, "the_clean_boundary": {"r²SCAN_energy_J_m2": 2.27, "specific_resistance_fOhm_m2": {"r²SCAN": 0.814, "PBEsol": 0.816, "LAK": 0.822}}, "added_resistance": {"fOhm_m2": {"r²SCAN": 0.027, "PBEsol": 0.027, "LAK": 0.028}, "as_percent_of_the_clean": {"r²SCAN": 3.3, "PBEsol": 3.3, "LAK": 3.4}, "agreement": "Every method has the resistance rise.", "fOhm_m2_on_every_other_k_point": {"r²SCAN": 0.024, "PBEsol": 0.024, "LAK": 0.025}}, "the_boundary": {"about": "In r²SCAN, against the perfect crystal with as many atoms. An atom is disturbed if its dozen or so nearest neighbours lie, as a root mean square, over 0.26 Å from their places on either side. Those counts, the distances and the holes are of the host's atoms alone. A guest's neighbours reach to 1.25 times its shortest bond to another element, allowing for the atoms' sizes.", "guests": [{"height_over_the_boundary's_plane_A": 1.1, "neighbours_A": [["Ru", 1.93], ["Ru", 1.94], ["Ru", 1.96], ["Ru", 1.99], ["Ru", 2.07]], "Voronoi_volume_A3": 9.1, "Bader_charge_e": -0.81}], "the_guest_in_the_bulk": {"sort": "an added atom", "neighbours_A": [["Ru", 2.0], ["Ru", 2.0], ["Ru", 2.0], ["Ru", 2.0], ["Ru", 2.0], ["Ru", 2.0]], "Voronoi_volume_A3": 8.0, "Bader_charge_e": -0.9}, "farthest_that_a_host_atom_moved_A": 0.25, "with_the_guests": {"repeat's_area_A2": 103.6, "excess_volume_A3_per_A2": 0.4, "disturbed_atoms_per_nm2": 39.6, "thickness_of_their_layer_A": 6.8, "change_in_pairs_within_3.24_A_per_nm2": {"Ru–Ru": -23.2}, "shortest_distances_A": {"Ru–Ru": {"here": 2.41, "in_the_bulk": 2.64}}, "roomiest_hole's_distance_to_its_atoms_A": {"here": 2.25, "in_the_bulk": 1.89}}, "clean": {"repeat's_area_A2": 103.6, "excess_volume_A3_per_A2": 0.33, "disturbed_atoms_per_nm2": 38.6, "thickness_of_their_layer_A": 6.7, "change_in_pairs_within_3.24_A_per_nm2": {"Ru–Ru": -19.3}, "shortest_distances_A": {"Ru–Ru": {"here": 2.38, "in_the_bulk": 2.64}}, "roomiest_hole's_distance_to_its_atoms_A": {"here": 2.19, "in_the_bulk": 1.89}}}, "structure": {"repeat_in_the_plane_A": [[9.7382, 0.0, 0.0], [0.3638, 10.6345, 0.0]], "lower_crystal": {"fills_the_heights_below_A": -0.13, "vectors_A": [[9.7382, 0.0, 0.0], [0.3638, 10.6345, 0.0], [1.1266, -2.4437, 0.2608]], "atoms_A": [["Ru", 5.617, 1.09, -0.022], ["Ru", 4.123, 0.629, 2.108]]}, "atoms_between_A": [["Ru", 5.617, 1.09, -0.023], ["Ru", 4.485, 9.545, 0.023], ["Ru", 7.107, 9.277, 0.236], ["Ru", 5.613, 7.1, 0.287], ["Ru", 8.233, 6.833, 0.505], ["Ru", 6.732, 4.658, 0.55], ["Ru", 9.358, 4.393, 0.767], ["Ru", 7.856, 2.218, 0.807], ["Ru", 0.746, 1.95, 1.021], ["Ru", 9.35, 10.402, 1.063], ["Ru", 2.237, 10.137, 1.288], ["Ru", 0.744, 7.959, 1.317], ["Ru", 3.368, 7.697, 1.541], ["Ru", 1.872, 5.521, 1.584], ["Ru", 4.497, 5.254, 1.813], ["Ru", 2.994, 3.079, 1.845], ["Ru", 5.612, 2.812, 2.059], ["Ru", 4.125, 0.628, 2.107], ["Ru", 6.739, 0.363, 2.31], ["Ru", 5.622, 8.82, 2.37], ["Ru", 8.235, 8.546, 2.587], ["Ru", 6.75, 6.374, 2.641], ["Ru", 9.362, 6.109, 2.838], ["Ru", 7.88, 3.929, 2.909], ["Ru", 0.762, 3.68, 3.106], ["Ru", 8.993, 1.491, 3.146], ["Ru", 1.888, 1.224, 3.342], ["Ru", 0.757, 9.681, 3.43], ["Ru", 3.377, 9.406, 3.607], ["Ru", 1.861, 7.25, 3.674], ["Ru", 4.5, 6.979, 3.868], ["Ru", 2.985, 4.811, 3.944], ["Ru", 5.613, 4.521, 4.162], ["Ru", 4.096, 2.331, 4.205], ["Ru", 6.714, 2.069, 4.394], ["Ru", 5.564, 10.516, 4.478], ["Ru", 8.209, 10.286, 4.645], ["Ru", 6.738, 8.1, 4.76], ["Ru", 9.375, 7.825, 4.94], ["Ru", 7.879, 5.65, 4.998], ["Ru", 9.015, 3.257, 5.234], ["Ru", 0.776, 5.414, 5.235], ["Ru", 0.383, 0.777, 5.401], ["Ru", 1.864, 2.949, 5.507], ["Ru", 1.907, 8.979, 5.758], ["Ru", 2.967, 0.498, 5.782], ["Ru", 3.043, 6.545, 5.963], ["Ru", 4.524, 8.707, 6.075], ["Ru", 5.624, 6.277, 6.214], ["Ru", 4.116, 4.026, 6.265], ["Ru", 6.785, 3.742, 6.481], ["Ru", 5.242, 1.558, 6.541], ["Ru", 7.886, 1.374, 6.6], ["Ru", 6.726, 9.871, 6.851], ["Ru", 9.334, 9.545, 6.859], ["Ru", 7.898, 7.356, 7.115], ["Ru", 0.871, 7.188, 7.31], ["Ru", 9.027, 4.982, 7.369], ["Ru", 1.911, 4.674, 7.494], ["Ru", 2.904, 2.125, 7.773], ["Ru", 0.343, 1.359, 7.891], ["Ru", 4.049, 10.233, 8.185], ["Ru", 4.051, 5.797, 8.195], ["Ru", 6.653, 5.394, 8.423], ["Ru", 5.135, 3.292, 8.491], ["Ru", 5.686, 8.093, 8.496], ["Ru", 1.435, 9.67, 8.533], ["Ru", 6.751, 1.065, 8.804], ["Ru", 8.109, 3.122, 8.917], ["Ru", 8.159, 9.17, 9.013], ["Ru", 0.892, 3.339, 9.218], ["Ru", 3.131, 7.954, 9.344], ["Ru", 0.446, 7.476, 9.727], ["C", 5.429, 4.594, 9.887], ["Ru", 4.559, 1.434, 9.944], ["Ru", 2.015, 0.992, 10.027], ["Ru", 7.696, 6.919, 10.028], ["Ru", 9.106, 0.437, 10.29], ["Ru", 2.328, 5.583, 10.406], ["Ru", 4.983, 6.41, 10.415], ["Ru", 9.459, 5.114, 10.598], ["Ru", 6.832, 10.405, 10.819], ["Ru", 4.25, 9.762, 10.902], ["Ru", 6.996, 4.431, 11.051], ["Ru", 1.627, 9.287, 11.11], ["Ru", 4.214, 3.808, 11.253], ["Ru", 8.771, 8.738, 11.523], ["Ru", 1.683, 3.263, 11.525], ["Ru", 8.714, 2.664, 11.69], ["Ru", 6.178, 8.132, 11.774], ["Ru", 3.418, 7.501, 11.99], ["Ru", 6.138, 2.055, 12.026], ["Ru", 0.882, 6.87, 12.224], ["Ru", 3.485, 1.43, 12.241], ["Ru", 0.865, 0.872, 12.474], ["Ru", 7.994, 6.297, 12.519], ["Ru", 8.008, 0.306, 12.782], ["Ru", 5.369, 5.674, 12.846], ["Ru", 2.754, 5.088, 12.973], ["Ru", 5.701, 10.303, 13.095], ["Ru", 9.86, 4.487, 13.221], ["Ru", 3.109, 9.727, 13.3], ["Ru", 7.249, 3.883, 13.534], ["Ru", 0.512, 9.134, 13.606], ["Ru", 4.62, 3.289, 13.773], ["Ru", 7.622, 8.529, 13.873], ["Ru", 1.999, 2.699, 14.075], ["Ru", 4.986, 7.933, 14.111], ["Ru", 9.133, 2.125, 14.323], ["Ru", 2.37, 7.319, 14.359], ["Ru", 6.499, 1.525, 14.576], ["Ru", 9.497, 6.73, 14.584], ["Ru", 3.867, 0.935, 14.868], ["Ru", 6.878, 6.142, 14.892], ["Ru", 1.251, 0.335, 15.066], ["Ru", 4.242, 5.534, 15.172], ["Ru", 8.74, 10.378, 15.366], ["Ru", 1.629, 4.953, 15.375]], "upper_crystal": {"fills_the_heights_above_A": 15.515, "vectors_A": [[-9.7382, 0.0, 0.0], [-0.3638, -10.6345, 0.0], [-2.6212, -0.5951, 0.2604]], "atoms_A": [["Ru", 1.626, 4.956, 15.407], ["Ru", 2.003, 2.714, 14.061]]}}, "run_times": ["relaxations of the guest in the boundary's holes, on the learned potential PET-MAD (234 atoms): 851 s on 32 vCPUs (AMD EPYC).", "r²SCAN relaxation of the boundary with its guest, in our DFT code (234 atoms): 23 s on one H200.", "r²SCAN single points of the grains' perfect crystals, in our DFT code, 2 runs (2 atoms): 8 to 21 s each on one H200.", "r²SCAN relaxation of the clean boundary, in our DFT code (232 atoms): 12 s on one H200.", "relaxations of the guest in the perfect crystal's holes, on the learned potential PET-MAD (145 atoms): 63 s on 16 vCPUs (Intel Xeon).", "r²SCAN relaxation of the guest in the perfect crystal, in our DFT code, 3 runs (144 to 145 atoms): 190 to 307 s each on 16 vCPUs (AMD EPYC).", "r²SCAN single point of the perfect supercell, in our DFT code (144 atoms): 56 s on 16 vCPUs (AMD EPYC).", "r²SCAN single point of the guest in the perfect crystal, in our DFT code (145 atoms): 96 s on one H200.", "r²SCAN single point of the perfect supercell, in our DFT code (144 atoms): 72 s on one H200.", "PBEsol relaxation of the bulk, in our DFT code (2 atoms): 8 s on 16 vCPUs (AMD EPYC).", "PBEsol single point of the guest in the perfect crystal, in our DFT code (145 atoms): 54 s on one H200.", "PBEsol single point of the perfect supercell, in our DFT code (144 atoms): 40 s on one H200.", "RPBE relaxation of the bulk, in our DFT code (2 atoms): 9 s on 16 vCPUs (AMD EPYC).", "RPBE single point of the guest in the perfect crystal, in our DFT code (145 atoms): 67 s on one H200.", "RPBE single point of the perfect supercell, in our DFT code (144 atoms): 44 s on one H200.", "r²SCAN single point of the bicrystal with its guests, in our DFT code (234 atoms): 198 s on one H200.", "PBEsol single point of the bicrystal with its guests, in our DFT code (234 atoms): 90 s on one H200.", "PBEsol single points of the grains' perfect crystals, in our DFT code (2 atoms): 9 s on one H200.", "RPBE single point of the bicrystal with its guests, in our DFT code (234 atoms): 50 s on one H200.", "RPBE single points of the grains' perfect crystals, in our DFT code (2 atoms): 10 s on one H200.", "r²SCAN single point of the bicrystal, in our DFT code (232 atoms): 176 s on one H200.", "PBEsol single point of the bicrystal, in our DFT code (232 atoms): 81 s on one H200.", "RPBE single point of the bicrystal, in our DFT code (232 atoms): 50 s on one H200.", "r²SCAN transmission in our DFT code, 2 runs (349 to 350 atoms): 325 to 350 s each on one H200.", "PBEsol transmission in our DFT code, 2 runs (349 to 350 atoms): 302 s each on one H200.", "LAK transmission in our DFT code, 2 runs (349 to 350 atoms): 375 to 383 s each on one H200.", "r²SCAN relaxation of the boundary with its guests taken out again, in our DFT code (232 atoms): 18 s on one H200."]}